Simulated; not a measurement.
{"formula": "Sr3V2O8", "space_group": "R-3m", "property": "Raman spectrum", "method": {"name": "harmonic modes at Γ, from force constants, Born charges and Raman tensors by perturbation theory in r²SCAN, with Placzek's formula for a powder's areas at 532 nm and 300 K, off resonance", "program": "The DFT code, with our own scripts for the modes, their symmetries and their areas", "known_error": "In our tests on 40 insulators, half of 110 measured Raman lines were met within 1.4%, and nine in ten within 7%; none of those crystals had an imaginary mode at Γ."}, "notes": ["Strongest means of largest area. Widths aren't calculated, and a narrow line may stand taller.", "The remaining notes are on the crystal's structure and ground state.", "In our tests on thirteen oxides of pentavalent V, the gap in r²SCAN was from 13% narrower than the measured one to 30% wider, and more often wider."], "caution": "Some of these results are doubtful; see the notes after them.", "structure": {"cell": {"a": 5.609, "c": 20.119}, "sites": [["Sr", "3a", 0, 0, 0], ["Sr", "6c", 0, 0, 0.202], ["V", "6c", 0, 0, 0.4061], ["O", "6c", 0, 0, 0.322], ["O", "18h", 0.1659, 0.8341, 0.5652]], "relaxed_in": "r²SCAN", "starting_structure": "a measured one from the Crystallography Open Database"}, "values": {"lines_allowed_by_symmetry": 11, "strongest_line_cm-1": null, "strongest_line_percent_of_area": null, "strongest_line_efficiency_1e-9_per_cm_per_sr": null, "total_efficiency_1e-9_per_cm_per_sr": null, "lines": [{"frequency_cm-1": 114, "symmetry": "Eg", "area_percent_of_strongest": null, "kinetic_energy_and_motion": "Sr 76%, O 15%"}, {"frequency_cm-1": 329, "symmetry": "Eg", "area_percent_of_strongest": null, "kinetic_energy_and_motion": "O 99%; bends VO₄ groups"}, {"frequency_cm-1": 395, "symmetry": "Eg", "area_percent_of_strongest": null, "kinetic_energy_and_motion": "O 79%, V 21%; bends VO₄ groups"}, {"frequency_cm-1": 436, "symmetry": "A1g", "area_percent_of_strongest": null, "kinetic_energy_and_motion": "O 90%; bends VO₄ groups"}, {"frequency_cm-1": 804, "symmetry": "Eg", "area_percent_of_strongest": null, "kinetic_energy_and_motion": "O 65%, V 35%; stretches V–O antisymmetrically"}, {"frequency_cm-1": 872, "symmetry": "A1g", "area_percent_of_strongest": null, "kinetic_energy_and_motion": "O 66%, V 34%; stretches V–O antisymmetrically"}, {"frequency_cm-1": 883, "symmetry": "A1g", "area_percent_of_strongest": null, "kinetic_energy_and_motion": "O 100%; stretches V–O symmetrically"}], "other_lines_cm-1": [139, 140, 170, 224], "optical_modes_by_where_symmetry_allows_them": {"Raman": "5A1g + 6Eg", "infrared": "5A2u + 6Eu", "neither Raman nor infrared": "A1u + A2g"}, "mean_electronic_permittivity": 3.59}, "ground_state": {"method": "r²SCAN", "program": "dft", "energy_above_hull_meV_per_atom": 0, "magnetic_order": "none"}, "notes_on_the_results": {"notes": ["Of the 11 lines, 7 are described in full.", "By the unsettled areas, the line of largest area, at 329 cm⁻¹ and of symmetry Eg, has an efficiency of 269 × 10⁻⁹ per cm and steradian, and 40% of the area of all the lines. Together, they have 677 in the same unit.", "The line at 883 cm⁻¹ is 95% as strong as the strongest, so a small error could make them change places.", "No strongest line or area counts as a value, since the structure is unstable as calculated.", "An imaginary frequency means that in r²SCAN the crystal would distort along that vibration. Moving the atoms along the vibration at 67i cm⁻¹ would lower the space group to R-3.", "The polar mode at 13 cm⁻¹ is so soft that a small error in the forces would move it far.", "An imaginary mode, A2g at 67i cm⁻¹, isn't Raman-active, and so isn't among the lines.", "Its harmonic spectrum, by frozen waves, has a mode of 67i cm⁻¹ at Γ, so the crystal may distort at 0 K, and all of this is for the undistorted structure."]}, "run_times": {"this_property": ["r²SCAN DFPT Γ-point phonons, permittivity and Born charges with their ground state (13 atoms, 4×4×4 k-mesh, 4×4×4 k-mesh for the field's response in a reduced basis): 2.5 min on 16 vCPUs (AMD EPYC).", "r²SCAN DFPT Raman tensors and χ⁽²⁾ with their ground state (13 atoms, 3×3×3 k-mesh, 4×4×4 k-mesh for the field's response in a reduced basis): 4.0 min on 16 vCPUs (AMD EPYC).", "Together these used 1.7 vCPU-hours."]}}